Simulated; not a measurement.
{"formula": "YAl3(BO3)4", "space_group": "R32", "property": "sound speeds, the Debye temperature, and rough estimates of the thermal conductivity", "method": {"name": "Christoffel's equation for sound, starting from the crystal as relaxed in SCAN", "program": "VASP 6.6.1", "run_in": "SCAN", "by_quantity": ["Debye temperature, longitudinal speed of sound, transverse speed of sound: SCAN, from the elastic constants"], "in_general": "The elastic constants, from strained cells in the ground state's own method, give the speeds and the Debye temperature. Cahill's model gives the conductivity of a glass, and Slack's formula a rough one for the crystal, with no scattering calculated and the anharmonicity guessed from Poisson's ratio. In our test on 51 measured crystals, with r²SCAN's elastic constants, Slack's was typically off by a factor of 2.6, either way. The ground state's own program gives the stresses. Our own scripts fit the elastic constants to them, and apply the published formulas."}, "values": {"longitudinal_sound_speed_of_a_polycrystal_in_km/s": 9.39, "shear_sound_speed_of_a_polycrystal_in_km/s": 4.95, "Debye_mean_of_the_sound_speeds_in_km/s": 5.46, "highest_sound_speed_in_any_direction_in_km/s": 10.74, "lowest_sound_speed_in_any_direction_in_km/s": 3.98, "acoustic_impedance_of_a_polycrystal_in_MRayl": 35.3, "Debye_temperature_from_the_elastic_constants_in_K": 784, "least_lattice_thermal_conductivity_at_300_K_by_Cahill's_model_in_W/(m_K)": 1.65, "lattice_thermal_conductivity_at_300_K_by_Slack's_formula_in_W/(m_K)": 8.6}, "structure": {"cell": {"a": 9.266, "c": 7.209}, "sites": [["Y", "3a", 0, 0, 0], ["Al", "9d", 0.444, 0, 0], ["B", "3b", 0, 0, 0.5], ["B", "9e", 0.5573, 0, 0.5], ["O", "9e", 0.1488, 0, 0.5], ["O", "9e", 0.4089, 0, 0.5], ["O", "18f", 0.0333, 0.8161, 0.1882]], "relaxed_in": "SCAN", "starting_structure": "a calculated one from the Materials Project"}, "notes_on_the_results": {"notes": ["Sound, from the elastic constants by VASP's SCAN: in a polycrystal 9.39 km/s lengthwise and 4.95 in shear, from a bulk modulus of 209 GPa, a shear modulus of 92.4 GPa and a density of 3.76 g/cm³. Its acoustic impedance is 35.3 MRayl.", "The three waves' speeds in km/s are 10.63, 5.68 and 3.98 along a; 8.60, 4.51 and 4.51 along c. Over all directions they range from 3.98 to 10.74.", "Debye temperature: 784 K, from a mean speed of 5.46 km/s, which is over the single crystal's directions and weights the slowest waves most.", "Cahill's model gives 1.65 W/(m K) at 300 K for the conductivity that its lattice would have as a glass, which is roughly the least that it could have.", "Slack's formula gives 8.6 W/(m K) at 300 K, for 20 atoms in the primitive cell and a Grüneisen parameter of 1.82, which is only guessed from Poisson's ratio, 0.31. No scattering of phonons was calculated."]}, "run_times": {"this_calculation": ["The learned potential PET-OMat, finite-difference Hessian to precondition DFT's relaxation, 5 runs (20 atoms): 11 to 12 s each on 4 vCPUs (AMD EPYC), summing to 59 s.", "VASP, SCAN relaxation in a fixed cell for the elastic constants, 5 runs (20 atoms, 100 k-points): from 95 s (2 steps) to 5.5 min (4 steps) on 16 vCPUs (AMD EPYC), summing to 21 min.", "Together these used 5.7 vCPU-hours."]}}